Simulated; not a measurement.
{"fragment": "F", "formula": "F", "covered_by": "F*, 21 in the cell, or 16.9 a nm²", "face": "tetragonal MoSi₂(112)", "about": "Part of a network of reactions for the thermal atomic layer deposition of MoSi2 on itself. The slab was cut from the crystal at rev-vdW-DF2's lattice (a = 3.215, c = 7.867 Å), and is 8.3 Å thick, with its lowest 57% of atoms held and Si outermost. In rev-vdW-DF2 it had the lowest surface energy of 19 endings of 9 low-index faces that aren't polar, each in its smallest cell, at chemical potentials midway between those of the film's equilibria with its two neighbouring solids. In rev-vdW-DF2's tests of this slab with Cl, CO and an adatom, a finer k-mesh than the energies' moved an energy of adsorption by up to 0.02 eV (1.8%), a wider cell (where the site was the same) by 0.03 eV (2.3%), and more held layers by 0.09 eV (7.4%), where the percentages are of those energies' mean size. Its outer atoms shift off their symmetric places, in patterns that lie within 0.02 eV a cell of one another. The film is taken to be this form of the crystal, though it may grow in another, or be amorphous.", "method": "Plane-wave PAW DFT in our DFT code. rev-vdW-DF2 made the structures and vibrations, from starts that learned potentials proposed, and r²SCAN+rVV10, optB88-vdW and RPBE are single points on those structures. optB88-vdW is close kin to rev-vdW-DF2, so their agreement shows little. RPBE has no dispersion, so it binds large fragments too weakly, to the slab and to each other. A star marks what is adsorbed. Energies are electronic, with no zero-point energy unless they say so. PET-MAD ran with D3 dispersion. The slab is Mo24Si60, with its lowest 48 atoms held, in a cell of 1.24 nm² by 25 Å, with a dipole correction. Its k-mesh is 2×2 shifted for structures and 3×3 for energies, which are extrapolated from a Gaussian smearing of 0.2 eV. Each energy had a search for lower electronic states. rev-vdW-DF2's also tested for a magnet, and the other methods have spin only where it found one. In a bond or a structure the slab's atoms are marked (s) and the layer's (l), and z is from the slab's highest atom under the layer alone. Atoms count as bonded within 1.22 times the sum of their covalent radii plus 0.1 Å, and hollows of different stacking aren't told apart. Wavenumbers are with the slab held still, so by the reduced mass the stretch of a bond to one of its atoms is too low, by up to about half where that atom is much the lighter. The layer is held still too, so the stretch of a heavy atom's bond to one of its light atoms can be several times too low. The layer's copies are spectators, and whatever the equation names is added to them. Every structure has that same count, which stay whole on the slab but are arranged anew, and its energy is taken against the layer alone, as its own search arranged it, which needn't be the lowest way. What is added can squeeze the spectators into the rest of a small cell, which can cost more than on a wide face at this coverage. Only a metal atom that is added, bare or in a complex, may bond to spectators, and not if one of its ligands is their like. Any other bond to one counts as another species, and so as another step. Whether such a layer would form, or last at a process's temperature, isn't tested here.", "the_layer_alone_in_rev-vdW-DF2": {"copies_by_their_bonds": {"F to 1 Si": 11, "F to 2 Si": 6, "F to 1 Mo and 1 Si": 4}, "it_rebuilds_the_face": "It moves atoms of the slab by up to about 1.4 Å."}, "known_errors": ["Against 9 binding energies of H, O and small molecules on Ru, Rh and Ir, derived from measurements, the mean absolute error was 0.33 eV (29% of the mean size) in rev-vdW-DF2, 0.49 (43%) in r²SCAN+rVV10, 0.33 (29%) in optB88-vdW and 0.29 (25%) in RPBE. In rev-vdW-DF2, all of them were too strong. RPBE's error is mostly that of NH₃ and two alkanes, which it binds too weakly or not at all. In rev-vdW-DF2, 7 differences between them of over 0.2 eV (0.61 on average) were 25% off, and 100% had the right sign. So rev-vdW-DF2 missed our pass mark (0.2 eV and 25%, with differences under 50% off and 85% right in sign). Trends between faces are barely tested. No measured case had a halogen, a precursor or a large ligand, or was on Mo or a compound.", "That check is of clean faces. Among spectators only two values were checked, water's binding among O on Ru and CO's barrier to burning among O on Rh (with 0.44 of a layer, against the measured 0.5), and the mean absolute error was 0.18 eV (20% of the mean size) in rev-vdW-DF2, 0.33 (37%) in r²SCAN+rVV10, 0.18 (21%) in optB88-vdW and 0.27 (30%) in RPBE. These are too few for a pass.", "A lower arrangement may exist. A fragment that is no step's reactant has seldom had such a start.", "Of 161 random states and tops on covered faces, a search twice as long from another seed found one lower by over 0.1 eV for 29 (18%), by 1.12 eV at most, and only a higher one for 25. It found one for 1 of the 2 that had none.", "In 14 random cases with no spin in the narrower cells, VASP's r²SCAN+rVV10 gave the saddles' heights over their two ends within 0.008 eV of this program's on average (1.0% of their mean size), and 0.04 eV at worst."], "search": "The learned potential PET-MAD relaxed 124 starts, and then 64 changes to the lowest. Some were set aside, as one of the slab's atoms left its site (45 starts). Another learned potential relaxed the lowest again. DFT relaxed 4 of the proposed structures.", "reaction": "F(g) → F*", "its_energy_eV": {"covered": {"rev-vdW-DF2": -4.52, "r²SCAN+rVV10": -4.52, "optB88-vdW": -4.61, "RPBE": -3.88, "range": "0.73 eV, 17% of their mean size (0.09 eV without RPBE)", "signs": "agree"}, "clean": {"rev-vdW-DF2": -5.61, "r²SCAN+rVV10": -5.55, "optB88-vdW": -5.6, "RPBE": -5.22}}, "rise_from_the_clean_face_eV": {"rev-vdW-DF2": 1.09, "r²SCAN+rVV10": 1.03, "optB88-vdW": 0.99, "RPBE": 1.33, "range": "0.34 eV, 31% of their mean size (0.10 eV without RPBE)", "signs": "agree"}, "in_rev-vdW-DF2": {"bonded": "F to 1 Si", "bonded_on_the_clean_face": "F to 1 Si", "bonds_to_the_slab_Å": {"F1–Si(s)": [1.59]}, "bader_charge_e": -0.83, "work_function_eV": {"the_layer_alone": 6.63, "with_it": 6.82}, "to_the_nearest_spectators_Å": ["F1–F(l) 2.49", "F1–F(l) 2.49", "F1–F(l) 2.76"], "structure_Å": "F1 0.00 0.00 1.52; Si(s) 0.14 -0.47 0.00; F(l) 0.99 -1.86 0.18; F(l) -1.36 -1.20 -0.19; F(l) -1.08 2.40 0.66"}, "notes_on_the_results": {"doubts": ["F*, with the layer, moves an atom of the slab by about 1.46 Å, so it doesn't simply lie on the face as that was cut."]}, "run_times": ["a search for a fragment's layers with the learned potential PET-MAD (113 atoms): 2,383 s on 16 vCPUs (AMD EPYC).", "anneals by molecular dynamics, and relaxations with a learned potential, and not DFT (105 atoms): 128 s on one shared H100.", "relaxations with a learned potential, and not DFT, 2 runs (105 to 106 atoms): 1 to 2 s each on one shared H100.", "rev-vdW-DF2 relaxation of a slab in our DFT code, 9 runs (105 to 106 atoms): 60 to 299 s each on 16 vCPUs (AMD EPYC, Intel Xeon).", "rev-vdW-DF2 single point on a slab in our DFT code, with a search for lower electronic states, 3 runs (105 to 106 atoms): 41 to 549 s each on 16 vCPUs (AMD EPYC, Intel Xeon).", "a search for a fragment's poses with the learned potential PET-MAD (85 atoms): 51 s on 16 vCPUs (AMD EPYC).", "a search for a fragment's poses among spectators with the learned potential PET-MAD (106 atoms): 1,235 s on 16 vCPUs (AMD EPYC).", "r²SCAN+rVV10 single point on a slab in our DFT code, with a search for lower electronic states, 2 runs (105 to 106 atoms): 104 to 110 s each on 16 vCPUs (AMD EPYC).", "optB88-vdW single point on a slab in our DFT code, with a search for lower electronic states, 2 runs (105 to 106 atoms): 36 to 152 s each on 16 vCPUs (AMD EPYC, Intel Xeon).", "RPBE single point on a slab in our DFT code, with a search for lower electronic states, 2 runs (105 to 106 atoms): 29 to 38 s each on 16 vCPUs (AMD EPYC).", "rev-vdW-DF2 force constants of an adsorbate by finite differences in our DFT code (106 atoms): 81 s on 16 vCPUs (AMD EPYC)."]}